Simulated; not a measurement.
{"formula": "MgP2", "space_group": "P4_32_12", "property": "surface energy and band edges", "of": {"face": "(1 0 1)", "termination": "MgP, with P at 0.70 Å beneath it as cut"}, "method": {"name": "r²SCAN on a slab, with HSE06 for the band edges that are marked so", "program": "dft", "known_error": "In our tests on ten faces, ionisation energies were on average 0.4 eV off in HSE06 and 0.8 in r²SCAN, and up to 1.1 and 1.7 too low (MgO), and seven faces' affinities 0.3 and 0.4 eV off on average, and up to 0.9 and 1.2; the surface energy is untested."}, "notes": ["The band edges given are the crystal's own.", "Broken P–P bonds may be left dangling, and a face that rebonds can have a far lower energy and other band edges.", "The surface stress is rough: in our test on one face of a metal, it went from 0.8 to 1.9 N/m with the mesh and the thickness.", "The cut parts a slightly buckled plane of atoms, and a face that ends in the whole plane can have very different values.", "The cut breaks 9.3 Mg–P (2.55 to 2.60 Å) and 1.9 P–P (2.22 Å) bonds per nm², for the two new faces together.", "The slab is bare and stoichiometric. A learned potential (PET-OMat) chose its cut and starting positions, from which r²SCAN relaxed it, with its middle held. A reconstruction may have been missed.", "The remaining notes are on the crystal's structure and ground state.", "The gap in r²SCAN is typically 20 to 30% too narrow, by our tests."], "caution": "Some of these results are doubtful; see the notes after them.", "values": {"surface_energy_J_per_m2": 0.85, "ionisation_energy_eV": 5.33, "electron_affinity_eV": 3.67, "ionisation_energy_hse06_eV": 5.57, "electron_affinity_hse06_eV": 3.42, "work_function_eV": 4.8, "gap_at_face_eV": 0.0, "tensile_surface_stress_averaged_over_directions_N_per_m": 0.9, "outer_atoms_move_out_from_slab_middle_A": {"Mg": -0.77, "P": -0.01}}, "structure": {"cell": {"a": 5.31, "c": 19.639}, "sites": [["Mg", "8b", 0.1256, 0.3535, 0.1991], ["P", "8b", 0.0191, 0.0225, 0.6272], ["P", "8b", 0.196, 0.7199, 0.436]], "relaxed_in": "r²SCAN", "starting_structure": "a guess, made by putting other elements into another crystal's structure, and relaxing or resizing it with learned potentials", "slab": {"atoms": 72, "thickness_A": 15.4, "surface_cell": {"a": 5.31, "b": 20.34, "gamma": 90.0}}}, "ground_state": {"method": "r²SCAN", "program": "dft", "energy_above_hull_meV_per_atom": 60, "magnetic_order": "none"}, "notes_on_the_results": {"notes": ["Relaxing moves Mg atoms by up to 1.2 Å, so the values are of a face that has rearranged, and may no longer end as it was cut.", "The face has states of its own at the Fermi level. Moments or a larger reconstruction could open a gap and lower the energy.", "HSE06 was run on a mesh that is coarse for a slab with no gap, so its band edges are less sure.", "Another cut of this face gives 0.82 J/m²."]}, "run_times": {"this_property": ["The learned potential PET-OMat, first guess at the structure, which DFT may not use (24 atoms): 13 s on 4 vCPUs (AMD EPYC).", "The learned potential PET-OMat, screening and relaxations of candidate slabs, 4 runs: from 2.1 min (at most 128 atoms, 1 face) to 11 min (at most 128 atoms, 13 faces) on 16 vCPUs (AMD EPYC), summing to 20 min.", "r²SCAN relaxation in a fixed cell, 13 runs (cell with vacuum): from 13 s (24 atoms, 16 k-points, 5 steps) to 2.2 min (72 atoms, 10 k-points, 13 steps) on 16 vCPUs (AMD EPYC), summing to 13 min.", "r²SCAN single point, 5 runs (24 atoms): from 20 s (9 k-points, cell with vacuum) to 49 s (84 k-points) on 4 vCPUs (AMD EPYC), summing to 2.6 min.", "r²SCAN single point, 15 runs: from 15 s (48 atoms, 8 k-points, cell with vacuum) to 2.0 min (72 atoms, 33 k-points, cell with vacuum) on 16 vCPUs (AMD EPYC), summing to 13 min.", "r²SCAN single point with band energies, 3 runs (cell with vacuum): from 59 s (48 atoms, 16 k-points, bands at 24 k-points) to 3.0 min (72 atoms, 33 k-points, bands at 13 k-points) on 16 vCPUs (AMD EPYC), summing to 6.1 min.", "r²SCAN single point with band energies, 2 runs (24 atoms, bands at 1 k-point): 13 s (16 k-points) and 15 s (18 k-points) on 4 vCPUs (AMD EPYC).", "HSE06 single point with band energies (24 atoms, 18 k-points, bands at 3 k-points): 46 s on 16 vCPUs (AMD EPYC).", "HSE06 single point, 5 runs (cell with vacuum): from 28 s (24 atoms, 9 k-points) to 5.5 min (48 atoms, 8 k-points) on 16 vCPUs (AMD EPYC), summing to 15 min.", "Together these used 18 vCPU-hours.", "These runs were for 5 cuts of its faces together."]}}